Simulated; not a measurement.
{"formula": "BaAl2Cl8", "space_group": "P2/c", "property": "spin–orbit splittings at the band edges", "method": {"name": "r²SCAN with spin–orbit coupling", "program": "dft", "known_error": "In our tests on 11 semiconductors with no atom heavier than tellurium, r²SCAN's split-off energies were typically 5% under the measured ones (in Carrier and Wei, arXiv:cond-mat/0403409), while its gaps are usually too narrow, and its spin splittings have had only one test against measurement (Sakano et al., arXiv:1205.3005)."}, "notes": ["The bands, and so the gap, were made self-consistent with spin–orbit coupling, with no atom moved.", "The crystal has an inversion, which with time reversal keeps every level twofold, so no band's spins are split.", "Coordinates of k are in the reciprocal axes of the conventional cell.", "The remaining notes are on the crystal's structure and ground state.", "The gap of a halide in r²SCAN+rVV10 is typically 25 to 35% too narrow, by our tests."], "caution": "The crystal's structure or ground state is in some doubt; see the notes after the results.", "values": {"r²SCAN_gap_without_the_coupling_eV": 6.26, "r²SCAN_gap_with_the_coupling_eV": 6.25, "valence_top_at": "zone-boundary point k = (0.5, 0, 0)", "conduction_bottom_at": "Γ", "valence_spin_splitting_meV": 0, "valence_spin_splitting_coefficient_α_eV_Å": 0, "conduction_spin_splitting_meV": 0, "conduction_spin_splitting_coefficient_α_eV_Å": 0}, "structure": {"cell": {"a": 7.541, "b": 7.114, "c": 12.41, "beta": 102.79}, "sites": [["Ba", "2e", 0, 0.1405, 0.25], ["Al", "4g", 0.2114, 0.2807, 0.947], ["Cl", "4g", 0.0728, 0.208, 0.602], ["Cl", "4g", 0.2602, 0.4441, 0.3897], ["Cl", "4g", 0.2929, 0.28, 0.1239], ["Cl", "4g", 0.3554, 0.0749, 0.8734]], "relaxed_in": "r²SCAN+rVV10", "starting_structure": "a calculated one from the Materials Project"}, "ground_state": {"method": "r²SCAN+rVV10", "program": "dft", "energy_above_hull_meV_per_atom": 0, "magnetic_order": "none"}, "notes_on_the_results": {"notes": ["Without the coupling, neither edge is a threefold level that lies clear of the other bands, so no split-off energy is given.", "The remaining notes are on the crystal's structure and ground state.", "Learned potentials relaxed some other structures of this formula and put them higher, and DFT didn't calculate them, so one may still be lower."]}, "run_times": {"this_property": ["r²SCAN single point (22 atoms, 18 k-points): 15 s on 4 vCPUs (AMD EPYC).", "r²SCAN single point (22 atoms, 60 k-points): 10 s on 16 vCPUs (AMD EPYC).", "r²SCAN single point with band energies, 2 runs (22 atoms, 18 k-points): 13 s (bands at 22 k-points) and 24 s (bands at 69 k-points) on 16 vCPUs (AMD EPYC).", "r²SCAN+SOC single point with band energies (22 atoms, 18 k-points, with a search for the band edges over many further k-points): 30 s on 16 vCPUs (AMD EPYC).", "Together these used 22 vCPU-minutes."]}}